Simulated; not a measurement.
{"reaction": "SiH2Me2 + NH3 → SiH2Me(NH2) + CH4", "what": "Exchange of Me in dimethylsilane with NH3, in the gas", "ligands": {"Me": "methyl", "NH2": "amido"}, "about": "Each species is calculated as one uncharged molecule in vacuum, in its lowest form found, whatever its form in a real solid, liquid or vapour. Molecules are chosen to fill series, and some have never been made.", "series": ["Exchange of X in SiH2X2 with NH3, in the gas", "Exchange of Me in SiMe2Z2 with NH3, in the gas", "Exchange of Me in SiH2Me2 with a co-reactant, in the gas"], "method": {"program": "The DFT code, in Gaussian basis sets, with all electrons and scalar relativity (X2C).", "structures": "Shapes, conformers and spins were searched with the learned potential OrbMol-v2. The lowest few of each spin were then relaxed in PBE0-D3(BJ), which also gave the harmonic vibrations. That used x2c-TZVPPall on C and H, and the energies' basis on other atoms.", "energies": "Single points on those structures, each with a search for lower electronic states, in x2c-TZVPPall (quadruple zeta from K on) with added diffuse functions, and with no counterpoise correction. Open shells are unrestricted, and so is a singlet where that lowers it. Each species has the spin that is lowest in ωB97M-V, which is the main method. ωB97M(2) is a double hybrid.", "CCSD(T)": "On restricted Hartree–Fock orbitals, in x2c-TZVPPall, plus MP2's change on going to x2c-QZVPPall with added diffuse functions. Hf to Hg instead have cc-pwCVTZ-PP and cc-pwCVQZ-PP, with core potentials. The valence is correlated, with any shells just under it, and the rest is frozen. It isn't extrapolated to a complete basis.", "thermal_terms": "An ideal gas at 1 bar, of rigid rotors with PBE0-D3(BJ)'s unscaled harmonic vibrations. The entropy of modes under about 100 cm⁻¹ is damped by Grimme's formula. Only one conformer counts, so entropies and free energies of floppy molecules are rough. All the methods share these terms, and the spin–orbit shift.", "charges_and_bond_orders": "Intrinsic charges and spin populations come from the DFT code's own form of intrinsic atomic orbitals, and bond orders are Wiberg–Mayer indices in similar orbitals.", "spin_orbit_coupling": "Only degenerate radicals' first-order lowering is counted, from their PBE0 orbitals, or for a free atom from the DFT code's built-in PBE atom."}, "check_against_measurements": "On 30 measured exchange enthalpies (nearly all the mean, per ligand, of replacing all of a centre's halides, methyls or hydrides with HF or water), ωB97M-V is off by a mean of 5 kJ/mol (11%), and passes the marks that were set beforehand. Its changes between like molecules are 19% off, and 58 of the 58 clear ones have the right sign. The other methods' mean errors are PBE0-D3(BJ) 15% on 32, r²SCAN-D4 10% on 32, ωB97M(2) 9.7%, CCSD(T) 7.6%. Cases that the two ωB97M functionals were probably fitted to don't count for those.", "check_of_the_search": "Of 139 random reactions that were searched again, with 2.5 times the effort and other random starts, 0 of 263 species and 2 of 32 saddles came out over 4 kJ/mol lower. The largest fall in a barrier was 41 kJ/mol (13%). The reaction enthalpies moved by a mean of 0.1 kJ/mol (0.04%). That leaves out 1 whose repeat hadn't ended.", "products_less_reactants": {"enthalpy_at_298_K_kJ_per_mol": {"ωB97M-V": -51.5, "PBE0-D3(BJ)": -47.4, "r²SCAN-D4": -52.0, "ωB97M(2)": -52.1, "CCSD(T)": -52.6}, "agreement": "The 5 values agree on its sign. They span 5 kJ/mol, or 10% of ωB97M-V's.", "its_parts_kJ_per_mol": {"ωB97M-V electronic energy": -50.5, "spin–orbit shift": 0.0, "PBE0-D3(BJ) zero-point energy": -1.0, "heating to 298 K": 0.0}, "PBE0-D3(BJ)_entropy_at_298_K_J_per_mol_K": 4, "ωB97M-V_Gibbs_energy_at_1_bar_kJ_per_mol": {"298 K": -53, "500 K": -54, "700 K": -54}, "D3(BJ)_dispersion's_part_of_PBE0's_value_kJ_per_mol": 0.9}, "barrier": {"path": "One step, in the reactant's spin, in which one molecule of the co-reactant binds to the centre, and passes a hydrogen to the leaving ligand's donor atom. No other mechanism was searched, and one may be faster. Any complex of the two reactants isn't calculated here. Where a Lewis acid meets a base such as NH3 or H2O, the barrier from their complex can be higher by 100 kJ/mol or more.", "search": "It's the lowest found in 16 tries with the learned potential OrbMol-v2, refined in PBE0-D3(BJ). Only the potential's own saddle, which lies close by, was followed downhill to both sides.", "check_against_measurements": "This kind of step is unchecked, as the check had no such case. A check on 9 measured activation energies (of β-hydride elimination from alkyls of B, Al and Ga, and of the decay of SiH4, Si2H6 and GeH4) missed its marks, as only 5 gave a saddle in PBE0. With ωB97M-V added for such saddles, 9 of the same cases give one, and ωB97M-V is off by a mean of 10 kJ/mol (6.3%), and most on Si2H6, whose saddle lies under its products. Its changes between like molecules are 83% off, and too few are clear for a verdict.", "from_the_separate_reactants_to_the_saddle_without_tunnelling": {"enthalpy_at_298_K_kJ_per_mol": {"ωB97M-V": 205.9, "PBE0-D3(BJ)": 193.7, "r²SCAN-D4": 192.8, "ωB97M(2)": 212.4, "CCSD(T)": 212.3}, "agreement": "The 5 values agree on its sign. They span 20 kJ/mol, or 10% of ωB97M-V's.", "its_parts_kJ_per_mol": {"ωB97M-V electronic energy": 214.2, "spin–orbit shift": 0.0, "PBE0-D3(BJ) zero-point energy": -4.3, "heating to 298 K": -4.0}, "PBE0-D3(BJ)_entropy_at_298_K_J_per_mol_K": -134, "ωB97M-V_Gibbs_energy_at_1_bar_kJ_per_mol": {"298 K": 246, "500 K": 274, "700 K": 302}, "D3(BJ)_dispersion's_part_of_PBE0's_value_kJ_per_mol": -9.3}, "saddle_in_PBE0-D3(BJ)": {"imaginary_wavenumber_cm⁻¹": 1085, "breaking": [{"bond": "N–H", "length_Å": 1.153, "order": 0.57}, {"bond": "Si–C", "length_Å": 2.384, "order": 0.31}], "forming": [{"bond": "C–H", "length_Å": 1.577, "order": 0.26}, {"bond": "Si–N", "length_Å": 1.882, "order": 0.59}], "moving_hydrogen's_intrinsic_charge_e": 0.31, "centre's_intrinsic_charge_e": 0.93, "atoms_Å": "Si 0.000 0.000 0.000; H -0.834 -1.273 0.040; H -0.953 0.904 -0.688; C 0.439 0.151 1.812; H 1.277 -0.518 2.030; H -0.403 -0.182 2.421; H 0.734 1.158 2.101; C 1.531 1.778 -0.420; H 0.832 2.444 0.090; H 1.697 2.231 -1.408; H 2.479 1.835 0.130; N 1.299 -0.755 -1.134; H 1.683 0.327 -1.020; H 1.858 -1.496 -0.726; H 0.968 -1.043 -2.047"}}, "rates": {"method": "Transition-state theory for this one path, with no tunnelling or recrossing, for a free precursor molecule in 100 Pa of the co-reactant. It's capped where the step or its reverse would outrun the collisions of hard spheres 5 Å across. Where the two bind by over about 90 kJ/mol, most of the precursor can be held as their complex, and reacts more slowly than this. It's the forward rate alone, in the high-pressure limit, so a small molecule at a reactor's pressure can be far slower, and a surface far faster. The rates aren't checked against measurements, and an error of 10 kJ/mol changes one 8-fold at 300 °C. The methods share their entropies, whose error can be tenfold too, and isn't in the spread.", "200 °C": {"log10_of_the_rate_per_s": {"ωB97M-V": -19.9, "PBE0-D3(BJ)": -18.5, "r²SCAN-D4": -18.4, "ωB97M(2)": -20.6, "CCSD(T)": -20.6}, "spread_across_methods_in_powers_of_ten": 2.2, "in_ωB97M-V": {"set_by": "the saddle", "ΔH_kJ_per_mol": 207, "log10_of_the_prefactor_of_exp(−ΔH/RT)_per_s": 2.9}}, "300 °C": {"log10_of_the_rate_per_s": {"ωB97M-V": -15.9, "PBE0-D3(BJ)": -14.7, "r²SCAN-D4": -14.7, "ωB97M(2)": -16.4, "CCSD(T)": -16.4}, "spread_across_methods_in_powers_of_ten": 1.8, "in_ωB97M-V": {"set_by": "the saddle", "ΔH_kJ_per_mol": 207, "log10_of_the_prefactor_of_exp(−ΔH/RT)_per_s": 3.0}}, "400 °C": {"log10_of_the_rate_per_s": {"ωB97M-V": -13.0, "PBE0-D3(BJ)": -12.1, "r²SCAN-D4": -12.0, "ωB97M(2)": -13.5, "CCSD(T)": -13.5}, "spread_across_methods_in_powers_of_ten": 1.5, "in_ωB97M-V": {"set_by": "the saddle", "ΔH_kJ_per_mol": 208, "log10_of_the_prefactor_of_exp(−ΔH/RT)_per_s": 3.1}}}, "species": [{"species": "SiH2Me2", "name": "dimethylsilane", "formula": "C2H8Si", "spin": "singlet", "starts_relaxed": {"by the learned potential": 16, "by DFT, until clearly higher": 1}, "in_PBE0-D3(BJ)": {"bonds_to_the_centre": [{"ligand": "H", "count": 2, "distances_Å": {"Si–H": 1.491}, "bond_order": 0.94, "relaxed_force_constant_N_per_m": 275, "ligand's_intrinsic_charge_e": -0.14}, {"ligand": "Me", "count": 2, "distances_Å": {"Si–C": 1.871}, "bond_order": 0.93, "relaxed_force_constant_N_per_m": 288, "ligand's_intrinsic_charge_e": -0.28}], "angles_degrees": {"C–Si–C": [111], "C–Si–H": [110], "H–Si–H": [107]}, "centre's_charge_e": {"intrinsic": 0.84, "Bader": 2.77}, "dipole_moment_D": 0.8, "highest_filled_level_eV": -8.82, "orbital_gap_eV": 8.66, "zero_point_energy_kJ_per_mol": 236.2, "entropy_at_298_K_J_per_mol_K": 297, "strongest_harmonic_infrared_bands_[cm⁻¹,km/mol]": [[877, 70], [920, 219], [956, 93], [1276, 45], [2192, 272]], "atoms_Å": "Si 0.000 0.000 0.000; H 0.494 -1.394 -0.186; H -1.256 0.135 -0.792; C -0.367 0.297 1.811; H 0.536 0.181 2.414; H -1.112 -0.409 2.181; H -0.752 1.306 1.969; C 1.277 1.207 -0.643; H 0.927 2.236 -0.537; H 1.488 1.031 -1.699; H 2.215 1.111 -0.091"}}, {"species": "NH3", "name": "ammonia", "formula": "H3N", "smiles": "N", "spin": "singlet"}, {"species": "SiH2Me(NH2)", "name": "amino(methyl)silane", "formula": "CH7NSi", "spin": "singlet", "starts_relaxed": {"by the learned potential": 24, "by DFT, until clearly higher": 2}, "in_PBE0-D3(BJ)": {"bonds_to_the_centre": [{"ligand": "H", "count": 2, "distances_Å": {"Si–H": 1.496}, "bond_order": 0.88, "relaxed_force_constant_N_per_m": 265, "ligand's_intrinsic_charge_e": -0.18}, {"ligand": "Me", "count": 1, "distances_Å": {"Si–C": 1.864}, "bond_order": 0.91, "relaxed_force_constant_N_per_m": 294, "ligand's_intrinsic_charge_e": -0.29}, {"ligand": "NH2", "count": 1, "distances_Å": {"Si–N": 1.725}, "bond_order": 0.9, "relaxed_force_constant_N_per_m": 381, "ligand's_intrinsic_charge_e": -0.37}], "angles_degrees": {"C–Si–H": [108, 112], "C–Si–N": [109], "H–Si–H": [107], "H–Si–N": [106, 115]}, "centre's_charge_e": {"intrinsic": 0.99, "Bader": 2.87}, "dipole_moment_D": 0.95, "highest_filled_level_eV": -7.28, "orbital_gap_eV": 7.05, "zero_point_energy_kJ_per_mol": 208.4, "entropy_at_298_K_J_per_mol_K": 308, "strongest_harmonic_infrared_bands_[cm⁻¹,km/mol]": [[403, 169], [949, 241], [977, 106], [2153, 189], [2206, 128]], "atoms_Å": "Si 0.000 0.000 0.000; H 1.370 0.383 -0.463; H -0.962 0.890 -0.704; C -0.067 0.231 1.848; H -1.072 0.046 2.228; H 0.620 -0.455 2.350; H 0.226 1.248 2.119; N -0.464 -1.614 -0.392; H 0.033 -2.391 0.013; H -0.739 -1.832 -1.336"}}, {"species": "CH4", "name": "methane", "formula": "CH4", "smiles": "C", "spin": "singlet"}], "run_times": ["search over shapes, conformers and spins, with the learned potential OrbMol-v2, 4 runs (4 to 11 atoms): 11 to 20 s each on 4 vCPUs (AMD EPYC).", "PBE0-D3(BJ) relaxations and vibrations, in the DFT code, 4 runs (4 to 11 atoms): 7 to 51 s each on 4 vCPUs (AMD EPYC).", "single points in four functionals, with PBE0's charges and bond orders, in the DFT code, 5 runs (4 to 15 atoms): 14 to 63 s each on 4 vCPUs (AMD EPYC).", "CCSD(T) in a triple-zeta basis, and MP2 in a quadruple-zeta one, in the DFT code, 2 runs (10 to 11 atoms): 11 to 16 s each on 8 vCPUs (AMD EPYC).", "CCSD(T) in a triple-zeta basis, and MP2 in a quadruple-zeta one, in the DFT code, 2 runs (4 to 5 atoms): 3 to 5 s each on 4 vCPUs (AMD EPYC).", "search for the saddle point, with the learned potential OrbMol-v2 (15 atoms): 189 s on 4 vCPUs (AMD EPYC).", "PBE0-D3(BJ) saddle search and vibrations, in the DFT code (15 atoms): 58 s on 4 vCPUs (AMD EPYC).", "CCSD(T) in a triple-zeta basis, and MP2 in a quadruple-zeta one, in the DFT code (15 atoms): 33 s on 16 vCPUs (AMD EPYC)."]}